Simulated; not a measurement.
{"formula": "Sn6As5", "space_group": "C2/m", "property": "relaxed structure and formation energy", "method": {"name": "r²SCAN+rVV10", "program": "dft"}, "notes": ["A learned potential took the relaxation's first steps, and DFT finished it. No distortion of lower symmetry was looked for, except any that an order of spins or orbitals brings, so the crystal may be unstable against one.", "The values with spin–orbit coupling rest on a further run, with no atom moved. All the others leave it out.", "The hull is built from a list of measured and predicted phases of these elements, in the same method. Most of those were relaxed by a learned potential and then loosely by DFT, which in a few left the potential's cell as it was.", "The states at the Fermi level are averaged over about 0.1 eV.", "A label such as Sn1 counts that element's sites, in the structure's order.", "Our list of phases has no other structure of this formula, so none was compared."], "structure": {"cell": {"a": 7.01, "b": 12.271, "c": 6.992, "beta": 109.63}, "sites": [["Sn", "4i", 0.2435, 0, 0.7473], ["Sn", "8j", 0.2458, 0.1707, 0.2476], ["As", "2a", 0, 0, 0], ["As", "4g", 0, 0.3274, 0], ["As", "4h", 0, 0.1646, 0.5]], "relaxed_in": "r²SCAN+rVV10", "before_relaxation": {"source": "a calculated one from the Alexandria database", "space_group": "C2/m", "cell": {"a": 7.129, "b": 12.475, "c": 7.097, "beta": 109.42}, "sites": [["Sn", "4i", 0.238, 0, 0.7443], ["Sn", "8j", 0.2408, 0.1733, 0.2426], ["As", "2a", 0, 0, 0], ["As", "4g", 0, 0.3301, 0], ["As", "4h", 0, 0.1651, 0.5]]}}, "values": {"formation_energy_eV_per_atom": 0.003, "energy_above_hull_meV_per_atom": 93, "cohesive_energy_eV_per_atom": 3.28, "band_gap_eV": 0.0, "states_at_fermi_level_per_eV_per_atom": 0.37, "unenhanced_sommerfeld_coefficient_mJ_per_K2_per_mol_of_atoms": 0.87, "density_g_per_cm3": 6.37, "volume_Å3_per_atom": 25.75, "magnetic_order": "none", "formation_energy_with_spin_orbit_eV_per_atom": 0.008, "band_gap_with_spin_orbit_eV": 0.0, "states_at_fermi_level_with_spin_orbit_per_eV_per_atom": 0.37, "dimensions_of_bonding": 3, "is_polar": false, "nearest_neighbours_Å": {"Sn–As": 2.77}, "neighbours": {"Sn1": "5 As (2 at 2.83, 1 at 2.84 and 2 at 2.95 Å) [SnAs₅ square pyramid]", "Sn2": "5 As at 2.77 to 2.89 Å [SnAs₅ square pyramid]", "As1": "6 Sn (2 at 2.84 and 4 at 2.89 Å)", "As2": "6 Sn (2 at 2.77, 2 at 2.87 and 2 at 2.95 Å)", "As3": "6 Sn (2 at 2.83, 2 at 2.85 and 2 at 2.87 Å)"}, "shortest_distances_of_other_pairs_Å": {"Sn–Sn": 3.96}, "lowest_mixture_of_other_formulas": [{"formula": "Sn4As3", "space_group": "R-3m", "share_of_atoms": 0.636, "formation_energy_eV_per_atom": -0.087, "structure_is_from": "the Materials Project"}, {"formula": "SnAs", "space_group": "I4mm", "share_of_atoms": 0.364, "formation_energy_eV_per_atom": -0.094, "structure_is_by_analogy": true}], "energy_above_that_mixture_meV_per_atom": 93}, "notes_on_the_results": {"notes": ["Through its 5 As, each Sn shares edges with 8 Sn, and corners with 9 Sn (Sn–As–Sn 91 to 180°).", "The formation energy is relative to grey Sn and grey As.", "No moments survive from a start with parallel spins."], "on_the_method": {"known_error": "On compounds with a large volume per atom in our tests, it missed measured formation enthalpies by 0.06 eV per atom and volumes by 1.7% on average. Its competing phases and elements may have used any of our builds. Put on one zero, their energies agreed within 0.13 meV per atom in nine of ten, but about one magnetic run in fifty ended in another state."}}, "run_times": {"relaxation_and_ground_state": ["The learned potential PET-MAD, first guess at the structure, which DFT may not use (11 atoms): 10 s on 4 vCPUs (AMD EPYC).", "r²SCAN+rVV10 single point (11 atoms, 36 k-points, spin-polarised): 43 s on 4 vCPUs (Intel Xeon).", "r²SCAN+rVV10 single point, 3 runs (11 atoms): from 5 s (5×5×5 k-mesh, light settings) to 20 s (288 k-points) on 16 vCPUs, summing to 44 s.", "r²SCAN+rVV10 relaxation, 2 runs (11 atoms): 19 s (135 k-points, 7 steps) and 41 s (288 k-points, 5 steps) on 16 vCPUs (Intel Xeon).", "r²SCAN+rVV10 single point with band energies (11 atoms, 192 k-points, bands at 222 k-points): 31 s on 16 vCPUs (Intel Xeon).", "r²SCAN+rVV10 single point with density of states (11 atoms, 80 k-points, 640-point k-mesh for the density of states): 15 s on 16 vCPUs (Intel Xeon).", "r²SCAN+rVV10+SOC single point with density of states (11 atoms, 80 k-points, 640-point k-mesh for the density of states): 63 s on 16 vCPUs (Intel Xeon).", "Together these used 60 vCPU-minutes."]}}